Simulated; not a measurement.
{"formula": "Sn3Ge2Te6", "space_group": "R-3m", "property": "orbital make-up of the electronic states", "method": {"name": "r²SCAN+rVV10, with Löwdin's projections of the states", "program": "our DFT code", "known_error": "In our tests on 61 crystals, our DFT code and VASP agreed within 0.05 eV on a centre and 1 point on a share nine times in ten, but another choice of orbitals often changes a share by 10 to 60% of itself, and typically moves a centre by 0.1 eV, or by 0.3 for an early metal's d and 0.7 for a metal's p."}, "notes": ["Our DFT code projects the states on free atoms' orbitals, made orthogonal by Löwdin's method, and our own script averages over energy, so counts and shares are approximate.", "A shell's centre is the mean energy of the middle 80% of its filled states, over all its element's atoms, and its marks are the means around their 10% and 90% points. Its count includes its share of the bonds, so a formally empty shell has one too.", "Energies are from the Fermi level, and states are counted down to −17 eV. A shell may have gaps between its marks, so its centre is a mean and needn't be a level. Weight in a distant band can pull a mark far out, and the centre too.", "Densities of states are of both spins, and are converged to about 5%, except beside narrow peaks and in dips. Those at the Fermi level are averaged over about 0.1 eV, so beside a steep edge they take in its tail.", "The rest of the states lies in shells that aren't named, such as most elements' outer s, or in no orbital, as between the atoms.", "These states are calculated without spin–orbit coupling, which would split Sn 5p and Te 5p."], "structure": {"cell": {"a": 4.24, "c": 63.524}, "sites": [["Sn", "3a", 0, 0, 0], ["Sn", "6c", 0, 0, 0.272], ["Ge", "6c", 0, 0, 0.4549], ["Te", "6c", 0, 0, 0.0881], ["Te", "6c", 0, 0, 0.1898], ["Te", "6c", 0, 0, 0.3624]], "relaxed_in": "r²SCAN+rVV10", "starting_structure": "a calculated one from the Alexandria database"}, "values": {"filled_shells": {"Sn 5s": {"electrons_per_atom": 1.7, "centre_eV": -6.47, "lower_mark_eV": -10.2, "upper_mark_eV": -1.0}, "Sn 5p": {"electrons_per_atom": 2.1, "centre_eV": null, "lower_mark_eV": null, "upper_mark_eV": -1.2}, "Ge 4s": {"electrons_per_atom": 1.8, "centre_eV": -7.42, "lower_mark_eV": -11.3, "upper_mark_eV": -1.3}, "Ge 4p": {"electrons_per_atom": 2.3, "centre_eV": null, "lower_mark_eV": null, "upper_mark_eV": -1.2}, "Te 5s": {"electrons_per_atom": 1.8, "centre_eV": -11.26, "lower_mark_eV": -12.4, "upper_mark_eV": -6.6}, "Te 5p": {"electrons_per_atom": 4.2, "centre_eV": -2.83, "lower_mark_eV": -6.4, "upper_mark_eV": -0.8}}, "states_at_the_fermi_level_per_eV_per_atom": 0.46, "mean_states_per_eV_per_atom_in_ranges_from_the_fermi_level": {"−1.5 to 0 eV": 0.51, "−0.3 to 0 eV": 0.5, "0 to 0.3 eV": 0.43, "0 to 1.5 eV": 0.14}, "shares_at_the_fermi_level_percent": {"Te 5p": 63, "Sn 5s": 17, "Sn 5p": 6, "Ge 4s": 6, "Ge 4p": 4, "Te 5s": 1, "the rest": 3}, "states_at_the_fermi_level_per_eV_per_atom_of_its_element": {"Sn 5s": 0.3, "Sn 5p": 0.11, "Ge 4s": 0.14, "Ge 4p": 0.1, "Te 5s": 0.011, "Te 5p": 0.53}}, "ground_state": {"method": "r²SCAN+rVV10", "program": "our DFT code", "energy_above_hull_meV_per_atom": 24, "magnetic_order": "none"}, "notes_on_the_results": {"notes": ["Part of Sn 5p lies far down, among the s bands, which pull its lower mark down to −11.3 eV, and can pull its centre too, which comes out at −4.01 eV, so neither is given as a value.", "Part of Ge 4p lies far down, among the s bands, which pull its lower mark down to −10.2 eV, and can pull its centre too, which comes out at −3.57 eV, so neither is given as a value.", "Within 1.5 eV of the Fermi level the density of states, per eV and atom and averaged over about 0.1 eV, is highest (0.79) at the lower end of that range. Unaveraged, it is under 0.002, as in a gap or a very light band, from about +0.78 to +1.23 eV."]}, "run_times": {"this_property": ["Our DFT code, r²SCAN+rVV10 single point with density of states (11 atoms, 10×10×10 k-mesh, 18×18×18 k-mesh for the density of states): 65 s on 16 vCPUs (AMD EPYC)."]}}